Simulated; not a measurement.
{"material": "amorphous Si₀.₅Ti₀.₅O₁.₂₂N₀.₅₂ on GaN", "family": "amorphous insulators on GaN and silicon carbide", "design": {"channel": "GaN", "host": "Ti", "guest": "Si", "share": 0.5, "nitrogen": 0.3}, "what": "one cell of amorphous Si₀.₅Ti₀.₅O₁.₂₂N₀.₅₂", "formula": "Ti21N22O51Si21", "method": "Quenched from the melt with the learned potential PET-MAD, which also gave the vibrations, and relaxed with its cell in r²SCAN (our DFT code). The gap with vibrations is from one snapshot, so its difference from the gap at rest is noisy. A gap is at Γ. It passes over one filled level for every 20 anions, and up to as many empty ones that are spread over fewer than ten atoms. The optical permittivity is from r²SCAN in VASP.", "check_against_measurements": {"summary": "Barriers for holes were compared with 18 photoemission values from three groups, mostly of simple oxides on GaN. A change of insulator within one group's values was 0.63 eV off, against 1.03 eV for predicting no change, but among the metal oxides alone it was hardly better than predicting no change. Barriers for electrons failed the same check (1.6 eV off, no better than no change), and oxynitrides, the interface's own dipole and the other properties are unchecked.", "properties": {"barrier for holes": {"bar": "missed, with an error in a change of 0.63 eV, where 0.5 was allowed and predicting no change gives 1.03", "least_change_taken_as_resolved": "0.65 eV"}}, "failed": {"barrier for electrons": "an error in a change of 1.63 eV, against a bar of 0.50 and 1.60 for predicting no change"}}, "known_limit": "Against 12 measured cases on GaN and SiC, ten of this method's conduction edges were within about 0.8 eV, as often high as low. MgO's was about 3 eV too low, and that of an oxide of Al and Ti 1.5 eV too high. So a change in the barrier for electrons between insulators was no better than predicting none.", "caveats": ["By our own rule, a cell is partly crystallised if its cations' strongest Bragg peak is over half a perfect crystal's. Glassy ones have 0.15 to 0.4 of it, and some lie between.", "The hybrid's gaps of these glasses can miss those of real films by about 2 eV either way. Silica's is 9.9 eV against a measured 8.9 (Afanas'ev and Stesmans, 2000), and MgO's barriers on GaN are 2.3 eV for holes and 0.1 for electrons, against a measured 1.2 and 2.8 (Supardan and colleagues, 2019)."], "quench_ps": 13.8, "partly_crystallised": false, "density_g_cm3": 2.979, "optical_permittivity_zz": 4.011, "gap_ev": {"r2scan": 2.859, "hse06": 3.912, "dielectric_dependent_pbe0": 4.668, "dielectric_dependent_pbe0_with_vibrations": 4.557}, "cations": {"Si": {"anions_around": 3.952, "median_bond_angstrom": 1.656}, "Ti": {"anions_around": 5.19, "median_bond_angstrom": 1.947}}, "largest_force_left_ev_angstrom": 0.029, "structure_from_learned_potential": {"lattice_angstrom": [[11.531, 0.0, 0.0], [0.0, 11.531, 0.0], [0.0, 0.0, 11.531]], "sites_fractional": [["O", 0.7208, 0.5014, 0.4394], ["O", 0.0951, 0.0212, 0.852], ["O", 0.9787, 0.2464, 0.9875], ["N", 0.339, 0.7104, 0.2408], ["Si", 0.2272, 0.3933, 0.5177], ["O", 0.3708, 0.3404, 0.0188], ["O", 0.3303, 0.1107, 0.9019], ["Si", 0.9895, 0.682, 0.3975], ["Ti", 0.7994, 0.2098, 0.4487], ["Si", 0.3908, 0.5798, 0.8622], ["N", 0.4163, 0.1729, 0.1955], ["Si", 0.5536, 0.9495, 0.9783], ["Ti", 0.4111, 0.1904, 0.0205], ["O", 0.5576, 0.7286, 0.2736], ["Si", 0.0212, 0.3022, 0.637], ["O", 0.2088, 0.6202, 0.5842], ["Si", 0.3792, 0.0691, 0.2944], ["Ti", 0.7523, 0.5729, 0.0687], ["Si", 0.0291, 0.3335, 0.8897], ["Si", 0.9624, 0.6553, 0.8382], ["O", 0.578, 0.8407, 0.6461], ["N", 0.9646, 0.9309, 0.6287], ["O", 0.6594, 0.1225, 0.4041], ["O", 0.9189, 0.7633, 0.757], ["Ti", 0.2622, 0.1295, 0.5298], ["Ti", 0.1391, 0.5779, 0.9756], ["O", 0.6669, 0.49, 0.9283], ["N", 0.5241, 0.9826, 0.834], ["O", 0.4855, 0.5106, 0.2814], ["N", 0.5929, 0.3041, 0.1018], ["O", 0.3123, 0.1222, 0.6877], ["Si", 0.0793, 0.5708, 0.6163], ["O", 0.8303, 0.9335, 0.2139], ["Ti", 0.4809, 0.6262, 0.1765], ["Ti", 0.9377, 0.0953, 0.9833], ["O", 0.249, 0.0286, 0.2504], ["Ti", 0.5496, 0.1832, 0.4906], ["Ti", 0.4166, 0.767, 0.6383], ["N", 0.913, 0.2228, 0.5688], ["O", 0.1725, 0.6031, 0.1263], ["O", 0.6115, 0.6427, 0.5717], ["N", 0.9158, 0.9156, 0.9535], ["O", 0.7883, 0.7809, 0.5797], ["N", 0.0872, 0.425, 0.5711], ["Si", 0.194, 0.7097, 0.2133], ["O", 0.1514, 0.835, 0.1482], ["O", 0.2527, 0.5614, 0.8697], ["O", 0.7314, 0.2603, 0.8437], ["N", 0.2277, 0.8419, 0.9032], ["N", 0.519, 0.3094, 0.3647], ["O", 0.8383, 0.3335, 0.3564], ["Ti", 0.191, 0.1327, 0.8057], ["Ti", 0.4578, 0.138, 0.7713], ["O", 0.7755, 0.4897, 0.2023], ["O", 0.8497, 0.5769, 0.8789], ["Ti", 0.3736, 0.8537, 0.8581], ["N", 0.5178, 0.2375, 0.8925], ["O", 0.0412, 0.9698, 0.2947], ["N", 0.9923, 0.6736, 0.5477], ["O", 0.1457, 0.0309, 0.4919], ["Si", 0.6086, 0.9645, 0.7166], ["Si", 0.6772, 0.7367, 0.6485], ["O", 0.8346, 0.7079, 0.0868], ["Si", 0.649, 0.5052, 0.5605], ["O", 0.3034, 0.388, 0.6372], ["O", 0.5653, 0.0715, 0.6388], ["N", 0.3969, 0.1085, 0.439], ["O", 0.0395, 0.5761, 0.7499], ["N", 0.4584, 0.4605, 0.7983], ["N", 0.5103, 0.4537, 0.5431], ["O", 0.4386, 0.5614, 0.9985], ["O", 0.214, 0.265, 0.4629], ["O", 0.0822, 0.0261, 0.077], ["Si", 0.8148, 0.4733, 0.3371], ["Ti", 0.0034, 0.0646, 0.551], ["Si", 0.9102, 0.9366, 0.3279], ["Ti", 0.8112, 0.8619, 0.0701], ["N", 0.4194, 0.7042, 0.7909], ["O", 0.5593, 0.0772, 0.0391], ["Si", 0.4532, 0.4386, 0.4022], ["Ti", 0.8956, 0.9557, 0.7904], ["O", 0.4447, 0.8686, 0.0088], ["Si", 0.441, 0.397, 0.6649], ["O", 0.7419, 0.9443, 0.7471], ["Si", 0.7253, 0.5463, 0.8109], ["O", 0.1553, 0.2762, 0.8561], ["N", 0.0436, 0.7057, 0.946], ["O", 0.917, 0.8047, 0.3804], ["Si", 0.5193, 0.2696, 0.2245], ["Ti", 0.5045, 0.4036, 0.9506], ["O", 0.7932, 0.1167, 0.041], ["Si", 0.1353, 0.973, 0.1953], ["O", 0.6976, 0.265, 0.561], ["N", 0.3841, 0.7452, 0.4757], ["O", 0.8938, 0.1039, 0.8246], ["O", 0.4566, 0.9531, 0.2805], ["O", 0.3522, 0.8906, 0.6893], ["O", 0.0454, 0.4537, 0.9593], ["O", 0.9214, 0.5663, 0.352], ["Ti", 0.4391, 0.8054, 0.3312], ["O", 0.6723, 0.8817, 0.0039], ["O", 0.105, 0.1825, 0.6539], ["O", 0.4873, 0.2629, 0.661], ["Ti", 0.0957, 0.8712, 0.9715], ["Ti", 0.7916, 0.3016, 0.7095], ["Si", 0.9252, 0.7879, 0.6147], ["N", 0.9509, 0.3412, 0.7619], ["N", 0.1283, 0.69, 0.3448], ["O", 0.8855, 0.0429, 0.4231], ["Ti", 0.6633, 0.2018, 0.9907], ["O", 0.6879, 0.6805, 0.7767], ["N", 0.7247, 0.4648, 0.6866], ["N", 0.3066, 0.4741, 0.4195], ["O", 0.6199, 0.6337, 0.0941], ["Ti", 0.2685, 0.6394, 0.4347]]}, "structure_after_r2scan": {"lattice_angstrom": [[11.899, -0.073, 0.026], [-0.073, 11.394, 0.113], [0.026, 0.113, 11.182]], "sites_fractional": [["O", 0.7198, 0.491, 0.4262], ["O", 0.1233, 0.9868, 0.8392], ["O", 0.9608, 0.255, 0.0052], ["N", 0.3324, 0.7112, 0.2477], ["Si", 0.2288, 0.3963, 0.522], ["O", 0.3782, 0.3411, 0.0216], ["O", 0.3315, 0.1014, 0.907], ["Si", 0.9909, 0.6787, 0.3957], ["Ti", 0.8028, 0.2032, 0.4512], ["Si", 0.3902, 0.5781, 0.8572], ["N", 0.4152, 0.1795, 0.1966], ["Si", 0.552, 0.9446, 0.9827], ["Ti", 0.4118, 0.1872, 0.0192], ["O", 0.5495, 0.7384, 0.2589], ["Si", 0.0227, 0.3015, 0.6431], ["O", 0.2021, 0.6263, 0.5864], ["Si", 0.3708, 0.073, 0.2933], ["Ti", 0.7517, 0.5668, 0.0636], ["Si", 0.026, 0.3332, 0.903], ["Si", 0.9542, 0.6548, 0.8428], ["O", 0.5856, 0.8453, 0.6434], ["N", 0.9678, 0.9308, 0.6327], ["O", 0.6568, 0.128, 0.397], ["O", 0.9068, 0.7618, 0.7592], ["Ti", 0.262, 0.1303, 0.5295], ["Ti", 0.1463, 0.5918, 0.963], ["O", 0.6647, 0.4861, 0.9241], ["N", 0.5272, 0.9831, 0.8355], ["O", 0.4778, 0.5124, 0.2722], ["N", 0.596, 0.3035, 0.101], ["O", 0.3108, 0.1323, 0.6903], ["Si", 0.0785, 0.5723, 0.6205], ["O", 0.8292, 0.9367, 0.2145], ["Ti", 0.4776, 0.6307, 0.1643], ["Ti", 0.9294, 0.0975, 0.9966], ["O", 0.2418, 0.0401, 0.2487], ["Ti", 0.5493, 0.1818, 0.4876], ["Ti", 0.4218, 0.7858, 0.6397], ["N", 0.9189, 0.2221, 0.5703], ["O", 0.177, 0.6079, 0.1191], ["O", 0.627, 0.6483, 0.5502], ["N", 0.913, 0.9166, 0.9595], ["O", 0.7913, 0.7932, 0.5745], ["N", 0.0929, 0.4257, 0.5777], ["Si", 0.1932, 0.7119, 0.2127], ["O", 0.1489, 0.8414, 0.1528], ["O", 0.2574, 0.5528, 0.8576], ["O", 0.7328, 0.2507, 0.8409], ["N", 0.2347, 0.7926, 0.9333], ["N", 0.5141, 0.3135, 0.368], ["O", 0.8468, 0.3268, 0.3561], ["Ti", 0.1917, 0.1251, 0.8106], ["Ti", 0.4574, 0.1367, 0.7667], ["O", 0.787, 0.4762, 0.192], ["O", 0.845, 0.5708, 0.8791], ["Ti", 0.3631, 0.8489, 0.8693], ["N", 0.5165, 0.2368, 0.8881], ["O", 0.035, 0.9852, 0.2906], ["N", 0.9876, 0.6707, 0.5503], ["O", 0.1463, 0.0312, 0.4951], ["Si", 0.6131, 0.9693, 0.718], ["Si", 0.6809, 0.7403, 0.6375], ["O", 0.8271, 0.7055, 0.0859], ["Si", 0.6512, 0.5066, 0.5502], ["O", 0.3085, 0.3888, 0.6404], ["O", 0.5617, 0.0719, 0.6346], ["N", 0.3942, 0.1061, 0.4415], ["O", 0.0399, 0.5818, 0.7585], ["N", 0.463, 0.4631, 0.7957], ["N", 0.5116, 0.465, 0.5398], ["O", 0.4373, 0.566, 0.9971], ["O", 0.2157, 0.2681, 0.4633], ["O", 0.0828, 0.0317, 0.067], ["Si", 0.8208, 0.4664, 0.3319], ["Ti", 0.0076, 0.0665, 0.5521], ["Si", 0.9111, 0.9393, 0.3275], ["Ti", 0.8047, 0.8608, 0.0715], ["N", 0.4196, 0.71, 0.79], ["O", 0.5547, 0.0731, 0.0461], ["Si", 0.4491, 0.4441, 0.4005], ["Ti", 0.8924, 0.9561, 0.7947], ["O", 0.4463, 0.8599, 0.0152], ["Si", 0.4434, 0.3998, 0.661], ["O", 0.744, 0.9663, 0.7467], ["Si", 0.7243, 0.5448, 0.805], ["O", 0.1416, 0.257, 0.8781], ["N", 0.0322, 0.7103, 0.95], ["O", 0.9243, 0.8044, 0.3766], ["Si", 0.5189, 0.2728, 0.2253], ["Ti", 0.5076, 0.4029, 0.9515], ["O", 0.7831, 0.1094, 0.0404], ["Si", 0.1317, 0.9817, 0.1925], ["O", 0.7056, 0.2567, 0.5658], ["N", 0.3849, 0.7487, 0.4809], ["O", 0.9216, 0.1047, 0.8303], ["O", 0.4416, 0.9562, 0.2708], ["O", 0.3476, 0.9005, 0.7004], ["O", 0.0581, 0.458, 0.9611], ["O", 0.9215, 0.5634, 0.3497], ["Ti", 0.4344, 0.8077, 0.327], ["O", 0.6681, 0.8777, 0.0041], ["O", 0.104, 0.1817, 0.6614], ["O", 0.4881, 0.2644, 0.6518], ["Ti", 0.1042, 0.8636, 0.9648], ["Ti", 0.7961, 0.302, 0.708], ["Si", 0.9233, 0.7888, 0.6132], ["N", 0.9523, 0.3414, 0.7687], ["N", 0.1265, 0.6862, 0.3457], ["O", 0.8828, 0.0404, 0.4275], ["Ti", 0.6597, 0.1963, 0.9917], ["O", 0.6872, 0.6798, 0.7698], ["N", 0.7263, 0.4646, 0.6787], ["N", 0.308, 0.4804, 0.4221], ["O", 0.6209, 0.6147, 0.1015], ["Ti", 0.2679, 0.6445, 0.4372]]}, "run_times": ["r²SCAN and HSE06 on the channel's crystal in our DFT code (4 atoms): 11 s on 16 vCPUs (Intel Xeon).", "melt, quench and vibrations of the glass with PET-MAD, 6 runs (115 atoms): 1,496 to 3,101 s each on 4 vCPUs (AMD EPYC).", "r²SCAN relaxation of the glass in our DFT code, 6 runs (115 atoms): 349 to 1,073 s each on 16 vCPUs (Intel Xeon).", "levels of the glass in our DFT code, once with HSE06 and twice with dielectric-dependent PBE0, 6 runs (115 atoms): 582 to 804 s each on 16 vCPUs (Intel Xeon).", "melt and quench of the insulator on the channel with PET-MAD, 10 runs (296 atoms): 568 to 1,846 s each on 16 vCPUs (AMD EPYC, Intel Xeon).", "r²SCAN relaxation of the stack in our DFT code, 10 runs (386 atoms): 430 to 943 s each on 16 vCPUs (Intel Xeon)."]}